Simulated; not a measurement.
{"formula": "Rh2Te2IBr", "space_group": "Cm", "property": "effective masses", "method": {"name": "r²SCAN+rVV10 without spin–orbit coupling or phonons, as the bare bands' conductivity masses, averaged over each edge's carriers at 300 K", "program": "The DFT code and BoltzTraP2 26.3.1", "known_error": "We have no test on the edges of a gap that may lie between d levels, whose masses depend strongly on the functional."}, "notes": ["The layers lie in the bc plane.", "A carrier's mass is the harmonic mean over directions.", "The distance to the next band is the least at one k-point, among the states within 0.1 eV of the edge.", "Spin–orbit coupling on its heavy atoms can change the masses markedly.", "Coordinates of k are in the reciprocal axes of the conventional cell.", "The remaining notes are on the crystal's structure and ground state.", "With spin–orbit coupling a gap in r²SCAN+rVV10 is usually too narrow, so it needn't be nearer the real one than the gap without."], "caution": "The crystal's structure or ground state is in some doubt; see the notes after the results.", "structure": {"cell": {"a": 14.212, "b": 3.803, "c": 6.88, "beta": 121.04}, "sites": [["Rh", "2a", 0, 0, 0], ["Rh", "2a", 0.5003, 0, 0.4924], ["Te", "2a", 0.1064, 0, 0.4357], ["Te", "2a", 0.3904, 0, 0.051], ["I", "2a", 0.6288, 0, 0.9579], ["Br", "2a", 0.8819, 0, 0.5456]], "relaxed_in": "r²SCAN+rVV10", "starting_structure": "a calculated one from the Open Quantum Materials Database"}, "values": {"electron_mass_mₑ": 0.41, "electron_masses_by_direction_mₑ": {"at 11° from [10−1]": 0.34, "along b": 0.35, "at 29° from the normal to the bc plane": 0.67}, "electron_mass_within_layers_mₑ": 0.37, "electron_density_of_states_mass_mₑ": 1.2, "effective_density_of_conduction_states_at_300_K_per_cm3": 3.3e+19, "conduction_bottom_at": "near k = (1.01, 0.26, −0.29)", "distance_to_the_next_conduction_band_eV": 0.32, "hole_mass_mₑ": 0.99, "hole_masses_by_direction_mₑ": {"at 4° from the normal to the bc plane": 0.6, "along b": 1.1, "at 4° from c": 2.4}, "hole_mass_within_layers_mₑ": 1.5, "hole_density_of_states_mass_mₑ": 1.1, "effective_density_of_valence_states_at_300_K_per_cm3": 3e+19, "valence_top_at": "zone-boundary point k = (0, 0, 0.5)", "distance_to_the_next_valence_band_eV": 0.33}, "ground_state": {"method": "r²SCAN+rVV10", "program": "dft", "energy_above_hull_meV_per_atom": 9, "magnetic_order": "none"}, "notes_on_the_results": {"notes": ["The remaining notes are on the crystal's structure and ground state.", "In our tests on compounds of Rh, Ir, Pd, Pt or Au with oxygen or a halogen, so narrow a gap in r²SCAN+rVV10 was typically 45 to 65% narrower than HSE06's, which may itself be too wide."]}, "run_times": {"this_property": ["r²SCAN+rVV10 single point with band energies, 2 runs (6 atoms, 144 k-points): 14 s (bands at 1 k-point) and 27 s (bands at 112 k-points) on 4 vCPUs (AMD EPYC).", "r²SCAN+rVV10 single point with band energies, 4 runs (6 atoms, 144 k-points): from 8 s to 28 s (both of those: bands at 320 k-points) on 16 vCPUs, summing to 63 s.", "BoltzTraP2, band interpolation and Boltzmann transport (6 atoms, 4 bands, 611 irreducible k-points): 7 s on 4 vCPUs (AMD EPYC).", "Together these used 20 vCPU-minutes."]}}